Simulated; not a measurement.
{"formula": "La3YCo", "space_group": "C2/m", "property": "orbital make-up of the electronic states", "method": {"name": "r²SCAN, with Löwdin's projections of the states", "program": "our DFT code", "known_error": "In our tests on 61 crystals, our DFT code and VASP agreed within 0.05 eV on a centre and 1 point on a share nine times in ten, but another choice of orbitals often changes a share by 10 to 60% of itself, and typically moves a centre by 0.1 eV, or by 0.3 for an early metal's d and 0.7 for a metal's p."}, "notes": ["Our DFT code projects the states on free atoms' orbitals, made orthogonal by Löwdin's method, and our own script averages over energy, so counts and shares are approximate.", "A shell's centre is the mean energy of the middle 80% of its filled states, over all its element's atoms, and its marks are the means around their 10% and 90% points. Its count includes its share of the bonds, so a formally empty shell has one too.", "Energies are from the Fermi level, and states are counted down to −12 eV, or −17 for La 5d and Y 4d. A shell may have gaps between its marks, so its centre is a mean and needn't be a level. Weight in a distant band can pull a mark far out, and the centre too.", "Densities of states are of both spins, and are converged to about 5%, except beside narrow peaks and in dips. Those at the Fermi level are averaged over about 0.1 eV, so beside a steep edge they take in its tail.", "The rest of the states lies in shells that aren't named, such as most elements' outer s, or in no orbital, as between the atoms. Most metals' empty p shells aren't projected on, so their neighbours' counts and shares take in part of that weight.", "The d shells of La and Y are wide enough to take in part of the neighbours' states, so their weight in the filled states and at the Fermi level can be too high.", "The f shell of La is empty in the free atom, so its count is mixed in from other states, and its weight in the filled states and at the Fermi level depends much on the projection.", "The remaining notes are on the crystal's structure and ground state.", "The crystal's structure is within 0.1 Å of space group Immm.", "r²SCAN puts the magnetic metals Cr, Fe and Co too low in energy beside many of their compounds, so one that has been made can seem unstable, most of all where that element is among its competing phases."], "caution": "The crystal's structure or ground state is in some doubt; see the notes after the results.", "values": {"filled_shells": {"La 5d": {"electrons_per_atom": 2.4, "centre_eV": -1.29, "lower_mark_eV": -2.6, "upper_mark_eV": -0.2}, "La 4f": {"electrons_per_atom": 0.2, "centre_eV": -1.23, "lower_mark_eV": -2.4, "upper_mark_eV": -0.2}, "Y 4d": {"electrons_per_atom": 1.7, "centre_eV": -1.21, "lower_mark_eV": -2.4, "upper_mark_eV": -0.2}, "Co 3d": {"electrons_per_atom": 7.9, "centre_eV": -1.94, "lower_mark_eV": -2.5, "upper_mark_eV": -1.1}}, "states_at_the_fermi_level_per_eV_per_atom": 1.01, "mean_states_per_eV_per_atom_in_ranges_from_the_fermi_level": {"−1.5 to 0 eV": 1.18, "−0.3 to 0 eV": 1.15, "0 to 0.3 eV": 1.12, "0 to 1.5 eV": 1.46}, "shares_at_the_fermi_level_percent": {"La 5d": 57, "Y 4d": 16, "Co 3d": 8, "La 4f": 6, "the rest": 13}, "states_at_the_fermi_level_per_eV_per_atom_of_its_element": {"La 5d": 0.96, "La 4f": 0.11, "Y 4d": 0.81, "Co 3d": 0.4}}, "structure": {"cell": {"a": 11.1, "b": 10.341, "c": 7.642, "beta": 133.42}, "sites": [["La", "4i", 0.2023, 0, 0.2063], ["La", "8j", 0.0012, 0.2612, 0.7288], ["Y", "4i", 0.2812, 0, 0.7811], ["Co", "4i", 0.4982, 0, 0.3004]], "relaxed_in": "r²SCAN", "starting_structure": "a calculated one from the Alexandria database"}, "ground_state": {"method": "r²SCAN", "program": "our DFT code", "energy_above_hull_meV_per_atom": 46, "magnetic_order": "none"}, "notes_on_the_results": {"notes": ["Within 1.5 eV of the Fermi level the density of states, per eV and atom and averaged over about 0.1 eV, is highest (1.97) at +1.30 eV. Within 1.5 eV of the Fermi level it is lowest (0.76) at −0.55 eV.", "The remaining notes are on the crystal's structure and ground state.", "The crystal's relaxation moved far from the starting structure."]}, "run_times": {"this_property": ["Our DFT code, r²SCAN single point with density of states (10 atoms, 7×7×7 k-mesh, 12×12×12 k-mesh for the density of states): 2.1 min on 16 vCPUs (Intel Xeon)."]}}